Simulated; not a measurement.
{"formula": "CaP3", "space_group": "P-1", "property": "Seebeck coefficient against doping and temperature", "of": {"carriers": "holes"}, "method": {"name": "Boltzmann equation at a constant relaxation time, on HSE06's bands with spin–orbit coupling, as our own script fitted them to its levels and r²SCAN's", "program": "The DFT code and BoltzTraP2 26.3.1", "known_error": "In our tests on five undoped semimetals at 300 K, it had the wrong sign in two, and missed the measured coefficients by 8 to 79 μV/K, while it gave another, Fe₂VAl, a false gap of about 1 eV. In later tests with the DFT code on ScAs and WSi₂, whose bands overlap by over 1 eV, it had the right signs, and missed their small coefficients by up to 7 μV/K. In our tests on 16 doped crystals with gaps under 1 eV in r²SCAN, it missed 66 measured coefficients by 20 μV/K in the median, and nine in ten by under 70."}, "notes": ["BoltzTraP2 interpolated the bands from 606 k-points that symmetry leaves distinct, and misses further points near the edges by about 1 meV.", "The undoped values hang on the gap, and the coefficient above all on the assumption that electrons and holes have the same relaxation time. At 300 K they hold only for a perfect crystal, since a real one's defects can outnumber so few carriers.", "Each mass is that of one parabolic band with as many holes and the same conductivity or Seebeck coefficient. Those are of the holes alone, and count the undoped crystal's own among them.", "The values without an axis are for grains of all orientations side by side. In so low a symmetry the axes are the conductivity's principal ones, which are found anew at each doping and temperature.", "While one sign of carrier conducts, the coefficient depends on how the relaxation time changes with energy, and not on its length. The second set of values has scattering in proportion to the density of states, which in doped crystals missed measurements by more, nearly always falling short, and sometimes had the wrong sign.", "Doping only moves the Fermi level in the static crystal's bands, which is crude at 10²¹ per cm³. Phonon drag and polarons are left out, and whether the crystal can be so doped or so heated isn't calculated."], "caution": "Some of these results are doubtful; see the notes after them.", "structure": {"cell": {"a": 5.592, "b": 5.658, "c": 5.682, "alpha": 69.72, "beta": 79.83, "gamma": 75.07}, "sites": [["Ca", "2i", 0.1775, 0.1404, 0.1447], ["P", "2i", 0.0993, 0.2999, 0.5967], ["P", "2i", 0.3729, 0.675, 0.8933], ["P", "2i", 0.4936, 0.3036, 0.4994]], "relaxed_in": "r²SCAN", "starting_structure": "a calculated one from the Materials Project"}, "values": {"net_doping_per_cm3": [1e+18, 1e+19, 1e+20, 1e+21], "seebeck_coefficient_microvolt_per_K": {"300 K": [424, 234, 89, 29], "600 K": [186, 330, 166, 56], "900 K": [-30, 234, 219, 80]}, "seebeck_coefficient_with_scattering_by_density_of_states_microvolt_per_K": {"300 K": [352, 171, 41, 19], "600 K": [-197, 218, 94, 31], "900 K": [-211, -97, 127, 40]}, "seebeck_coefficient_by_axis_microvolt_per_K": {"best conducting": {"300 K": [420, 230, 90, 30], "600 K": [356, 335, 168, 57], "900 K": [169, 334, 223, 80]}, "second": {"300 K": [438, 246, 89, 26], "600 K": [23, 322, 158, 53], "900 K": [-178, 118, 205, 78]}, "third": {"300 K": [428, 239, 90, 28], "600 K": [-237, 290, 176, 56], "900 K": [-217, -114, 220, 91]}}, "conductivity_over_relaxation_time_1e18_per_ohm_m_s": {"300 K": [0.077, 0.74, 6.1, 41], "600 K": [0.12, 0.63, 5.6, 40], "900 K": [0.62, 0.77, 5.1, 38]}, "conductivity_over_relaxation_time_by_axis_1e18_per_ohm_m_s": {"best conducting": {"300 K": [0.18, 1.7, 14, 97], "600 K": [0.22, 1.4, 13, 94], "900 K": [0.84, 1.5, 12, 89]}, "second": {"300 K": [0.044, 0.44, 3.9, 21], "600 K": [0.096, 0.39, 3.4, 21], "900 K": [0.61, 0.53, 3.0, 20]}, "third": {"300 K": [0.01, 0.099, 0.84, 6.3], "600 K": [0.053, 0.093, 0.8, 6.2], "900 K": [0.42, 0.26, 0.79, 6.1]}}, "undoped_seebeck_coefficient_microvolt_per_K": {"300 K": -146, "600 K": -90, "900 K": -68}, "undoped_seebeck_coefficient_with_scattering_by_density_of_states_microvolt_per_K": {"300 K": -496, "600 K": -286, "900 K": -213}, "undoped_seebeck_coefficient_by_axis_microvolt_per_K": {"best conducting": {"300 K": 158, "600 K": 123, "900 K": 106}, "second": {"300 K": -374, "600 K": -231, "900 K": -180}, "third": {"300 K": -528, "600 K": -303, "900 K": -219}}, "undoped_conductivity_over_relaxation_time_1e18_per_ohm_m_s": {"300 K": 0.0018, "600 K": 0.12, "900 K": 0.64}, "undoped_conductivity_over_relaxation_time_by_axis_1e18_per_ohm_m_s": {"best conducting": {"300 K": 0.0027, "600 K": 0.16, "900 K": 0.82}, "second": {"300 K": 0.0017, "600 K": 0.12, "900 K": 0.65}, "third": {"300 K": 0.0011, "600 K": 0.084, "900 K": 0.46}}, "undoped_carriers_of_each_sign_per_cm3": {"300 K": 8200000000000000.0, "600 K": 6.4e+17, "900 K": 3.8e+18}, "fermi_level_below_the_valence_band_top_eV": {"300 K": [-0.06, 0.01, 0.11, 0.37], "600 K": [-0.17, -0.06, 0.08, 0.37], "900 K": [-0.23, -0.15, 0.04, 0.36]}, "conductivity_mass_in_electron_masses": {"300 K": [0.36, 0.38, 0.46, 0.68], "600 K": [0.45, 0.45, 0.5, 0.7], "900 K": [0.52, 0.52, 0.55, 0.73]}, "seebeck_mass_in_electron_masses": {"300 K": [0.58, 0.59, 0.68, 0.98], "600 K": [0.68, 0.69, 0.77, 0.95], "900 K": [0.78, 0.78, 0.83, 0.93]}, "highest_power_factor_over_relaxation_time_1e10_W_per_m_K2_s": {"300 K": 5.4, "600 K": 18, "900 K": 31}, "doping_at_that_power_factor_per_cm3": {"300 K": 5e+20, "600 K": 4e+20, "900 K": 4e+20}, "seebeck_coefficient_at_that_power_factor_microvolt_per_K": {"300 K": 49, "600 K": 101, "900 K": 134}, "with_a_coefficient_of_at_least_100_microvolt_per_K": {"highest_power_factor_over_relaxation_time_1e10_W_per_m_K2_s": {"300 K": 5.1}, "doping_at_that_power_factor_per_cm3": {"300 K": 4e+19}, "seebeck_coefficient_at_that_power_factor_microvolt_per_K": {"300 K": 130}}, "gap_of_these_bands_eV": 0.33}, "ground_state": {"method": "r²SCAN", "program": "dft", "energy_above_hull_meV_per_atom": 0, "magnetic_order": "none"}, "notes_on_the_results": {"notes": ["The bands are r²SCAN's, corrected by a fit to HSE06's own levels at 93 k-points. Near the edges the fit misses a point that is left out of it by about 8 meV, on average.", "The bands have a gap of 0.33 eV, against a gap of 0.02 eV in r²SCAN with spin–orbit coupling.", "Within 0.3 eV of their top, the valence bands have maxima at the zone-boundary point k = (0, 0.5, 0) (one valley). Here k is in the reciprocal axes of the conventional cell. Valleys with a barrier of under 15 meV between them count as one.", "If the real crystal has a gap, even HSE06 may leave it too narrow or closed, since the structure was relaxed without one, which can move the bonds that set it.", "The undoped crystal's own electrons and holes change the coefficient by 10 μV/K or more up to 10¹⁸ per cm³ at 600 K and up to 10¹⁹ at 900 K, and the second set's often at heavier doping and lower temperature too. Those values, of which some even have their sign reversed, hang on the gap, and on giving electrons and holes the same relaxation time.", "The highest power factor is sought among the dopings of 10¹⁷ to 10²¹ per cm³ that give the coefficient the carriers' own sign, and leave the Fermi level within 0.5 eV of the gap. At 300 K its coefficient is under 100 μV/K in size, so the carriers' own conduction of heat would leave a poor thermoelectric.", "The remaining notes are on the crystal's structure and ground state.", "The ground state's bands, in r²SCAN, touch or overlap only slightly, and that functional can close a real gap."]}, "run_times": {"this_property": ["r²SCAN+SOC single point with band energies, 8 runs (8 atoms, 120 k-points): from 9 s (bands at 4 k-points) to 24 s (bands at 131 k-points) on 16 vCPUs (AMD EPYC), summing to 2.3 min.", "Gaussian-process model of a hybrid's correction to the bands, 4 runs: 1 to 2 s each on 4 vCPUs, summing to 5 s.", "HSE06+SOC single point with band energies, 3 runs (8 atoms, 48 k-points, light settings): from 75 s (bands at 27 k-points) to 77 s (bands at 20 k-points) on 16 vCPUs (AMD EPYC), summing to 3.8 min.", "BoltzTraP2, band interpolation and Boltzmann transport (8 atoms, 3 bands, 606 irreducible k-points): 7 s on 4 vCPUs (Intel Xeon).", "BoltzTraP2, band interpolation and search for valleys (8 atoms, 3 bands, 606 irreducible k-points): 6 s on 4 vCPUs (Intel Xeon).", "Together these used 98 vCPU-minutes."]}}